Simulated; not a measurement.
{"formula": "CaCu3Mn4O12", "space_group": "Im-3", "property": "surface energy and band edges", "of": {"face": "(3 1 0)", "terminations": ["O, with 2 Mn (out of Cu2Mn2) at 0.58 Å and O at 1.17 Å beneath it as cut", "2 Cu (out of Cu2Mn2), with 3 O at 0.74 Å beneath it as cut"]}, "method": {"name": "r²SCAN on a slab, with HSE06 for the band edges that are marked so", "program": "dft", "known_error": "Magnets with a gap are untested, and on ten faces of other crystals ionisation energies were on average 0.8 eV too low in r²SCAN and 0.4 eV off in HSE06, and up to 1.7 and 1.1 too low."}, "notes": ["The moments are sizes, for each element's outermost atoms, however deep those lie. Each is within a sphere whose radius is about 0.4 of its atom's shortest bond, so a change in that bond at the face changes the value by that alone.", "The cut isn't flat, but goes round some atoms.", "The cut breaks 9.8 Mn–O (1.90 Å), 8.6 Ca–O (2.53 Å) and 6.1 Cu–O (1.93 Å) bonds per nm², besides 8.6 Cu–O (2.69 Å) contacts, for the two new faces together.", "The slab's two sides differ, so its energy and stress are their means, and any pair of numbers is in the order of the terminations.", "The slab's atoms weren't shaken in DFT, so any distortion that orders the orbitals at the face may have been missed. In our tests with a U on six faces whose ions have a choice of orbitals, shaking lowered two surface energies, by 12 and 23%.", "The slab is bare and stoichiometric. A learned potential (PET-OMat) chose its cut and starting positions, from which r²SCAN relaxed it, with its middle held. A reconstruction may have been missed.", "The remaining notes are on the crystal's structure and ground state.", "r²SCAN can choose the wrong magnetic order, or give one to a crystal that really has none."], "caution": "Some of these results are doubtful; see the notes after them.", "values": {"mean_surface_energy_J_per_m2": 1.55, "ionisation_energy_eV": [5.68, 4.84], "electron_affinity_eV": [5.34, 4.51], "ionisation_energy_hse06_eV": [6.64, 5.94], "electron_affinity_hse06_eV": [5.31, 4.62], "mean_tensile_surface_stress_averaged_over_directions_N_per_m": 1.0, "outer_atoms_move_out_from_slab_middle_A": [{"O": 0.01}, {"Cu": {"least": -0.78, "greatest": -0.49}}], "moment_within_spheres_of_topmost_atoms_μB": [{"Mn": 2.79, "Cu": 0.13}, {"Mn": 2.3, "Cu": 0.55}], "their_moment_within_spheres_in_the_crystal_μB": [{"Mn": 2.42, "Cu": 0.6}, {"Mn": 2.42, "Cu": 0.6}]}, "structure": {"cell": {"a": 7.181}, "sites": [["Ca", "2a", 0, 0, 0], ["Cu", "6b", 0, 0.5, 0.5], ["Mn", "8c", 0.25, 0.25, 0.25], ["O", "24g", 0, 0.1816, 0.3021]], "relaxed_in": "r²SCAN", "starting_structure": "a measured one from the Crystallography Open Database", "slab": {"atoms": 160, "thickness_A": 18.2, "surface_cell": {"a": 7.18, "b": 11.91, "gamma": 107.5}}}, "ground_state": {"method": "r²SCAN", "program": "dft", "energy_above_hull_meV_per_atom": 0, "magnetic_order": "ferrimagnetic"}, "notes_on_the_results": {"notes": ["Relaxing forms new Cu–O bonds of 1.97 Å in place of severed ones.", "The slab was started in the crystal's magnetic order, and no other was tried, but the spins of some Cu atoms near a face turned over.", "HSE06 was run on a mesh that is coarse for a slab with no gap, so its band edges are less sure.", "In r²SCAN+U (U = 1.7 eV on Mn) the crystal has a gap of 0.08 eV. Here it's relaxed and cut without the U, which our slabs keep only for closed shells, or for magnets with a clear gap. The slab's d or f electrons may still have settled in other orbitals than the crystal's, which isn't checked directly.", "Another cut of this face gives 1.5 J/m², as the mean of its two sides.", "The remaining notes are on the crystal's structure and ground state.", "Without a U, the gap in r²SCAN of a compound with moments on an open d shell can be several times too narrow."]}, "run_times": {"this_property": ["The learned potential PET-OMat, first guess at the structure, which DFT may not use (20 atoms): 8 s on 4 vCPUs (AMD EPYC).", "The learned potential PET-OMat, screening and relaxations of candidate slabs, 5 runs: from 9 s (at most 96 atoms) to 6.0 min (at most 200 atoms, 6 faces) on 16 vCPUs (AMD EPYC), summing to 11 min.", "r²SCAN single point, 20 runs (spin-polarised): from 40 s (60 atoms, 9 k-points, cell with vacuum) to 10 min (100 atoms, 64 k-points, cell with vacuum) on 16 vCPUs (AMD EPYC), summing to 89 min.", "r²SCAN single point, 3 runs (20 atoms, spin-polarised): from 62 s (175 k-points) to 96 s (240 k-points) on 4 vCPUs (AMD EPYC), summing to 3.8 min.", "r²SCAN single point, 3 runs (160 atoms, 64 k-points, spin-polarised, cell with vacuum): 19 to 21 min each on 32 vCPUs (Intel Xeon), summing to 60 min.", "r²SCAN relaxation in a fixed cell, 10 runs (spin-polarised, cell with vacuum): from 2.5 min (60 atoms, 16 k-points, 8 steps) to 9.6 min (100 atoms, 36 k-points, 5 steps) on 16 vCPUs (AMD EPYC), summing to 53 min.", "r²SCAN relaxation in a fixed cell (160 atoms, 36 k-points, spin-polarised, cell with vacuum, 6 steps): 13 min on 32 vCPUs (AMD EPYC).", "r²SCAN single point with band energies, 3 runs (spin-polarised, cell with vacuum): from 6.9 min (80 atoms, 81 k-points, bands at 13 k-points) to 14 min (160 atoms, 16 k-points, bands at 15 k-points) on 16 vCPUs (AMD EPYC), summing to 31 min.", "r²SCAN single point with band energies, 2 runs (20 atoms, bands at 1 k-point, spin-polarised): 10 s (32 k-points) and 13 s (5×5×5 k-mesh) on 4 vCPUs (AMD EPYC).", "r²SCAN single point with band energies (160 atoms, 64 k-points, bands at 15 k-points, spin-polarised, cell with vacuum): 27 min on 32 vCPUs (Intel Xeon).", "HSE06 single point with band energies (20 atoms, 32 k-points, bands at 2 k-points, spin-polarised): 41 s on 16 vCPUs (AMD EPYC).", "HSE06 single point, 2 runs (60 atoms, spin-polarised, cell with vacuum): 6.1 min (9 k-points) and 12 min (16 k-points) on 16 vCPUs (AMD EPYC).", "HSE06 single point, 2 runs (100 atoms, 9 k-points, spin-polarised, cell with vacuum): 16 min each on 32 vCPUs (AMD EPYC).", "Together these used 124 vCPU-hours.", "These runs were for 4 cuts of its faces together."]}}